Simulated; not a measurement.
{"formula": "Ba2CuAl4Si3", "space_group": "P-4m2", "property": "plasma frequency and Fermi velocity", "method": {"name": "r²SCAN", "program": "The DFT code and BoltzTraP2 26.3.1", "known_error": "In our tests on 28 metals, its plasma frequencies missed the measured ones by 13% in the median and were mostly too high, most of all in the magnets Fe and FeSn, at 1.7 and 2.6 times the measured."}, "notes": ["BoltzTraP2 interpolated the bands from 4356 irreducible k-points. The sums over the Fermi surface are at 300 K, without spin–orbit coupling. The plasma frequency is Drude's, unscreened. All electrons are taken to have one mean free path λ, which isn't calculated. Correlations that make electrons heavier are left out."], "structure": {"cell": {"a": 4.505, "c": 10.505}, "sites": [["Ba", "2g", 0, 0.5, 0.2435], ["Cu", "1a", 0, 0, 0], ["Al", "1c", 0.5, 0.5, 0.5], ["Al", "1d", 0, 0, 0.5], ["Al", "2g", 0, 0.5, 0.8838], ["Si", "1b", 0.5, 0.5, 0], ["Si", "2g", 0, 0.5, 0.6247]], "relaxed_in": "r²SCAN", "starting_structure": "a calculated one from the Alexandria database"}, "values": {"plasma_frequency_eV": 3.34, "rms_fermi_velocity_1e5_m_per_s": 5.71, "resistivity_times_mean_free_path_1e-16_ohm_m2": 28.3, "lowest_plasma_frequency_eV": 1.36, "highest_plasma_frequency_eV": 3.97, "resistivity_times_mean_free_path_along_best_axis_1e-16_ohm_m2": 20.5, "resistivity_times_mean_free_path_along_worst_axis_1e-16_ohm_m2": 122}, "ground_state": {"method": "r²SCAN", "program": "dft", "energy_above_hull_meV_per_atom": 105, "magnetic_order": "none"}, "notes_on_the_results": {"notes": ["The plasma frequency is 3.97 eV in the ab plane and 1.36 along c, with a root mean square of 3.34. On their own k-mesh, these sums have 0.28 states per eV and atom at the Fermi level.", "The resistivity times λ is 20.5 × 10⁻¹⁶ Ω m² in the ab plane and 122 along c, with a harmonic mean of 28.3."]}, "run_times": {"this_property": ["r²SCAN single point with band energies (10 atoms, 216 k-points, bands at 50 k-points): 44 s on 4 vCPUs (Intel Xeon).", "r²SCAN single point with band energies, 12 runs (10 atoms, 216 k-points): from 12 s (bands at 320 k-points) to 53 s (bands at 1,452 k-points) on 16 vCPUs, summing to 5.7 min.", "BoltzTraP2, band interpolation and Boltzmann transport, 5 runs (10 atoms): from 4 s (5 bands, 50 irreducible k-points) to 20 s (6 bands, 1,560 irreducible k-points) on 4 vCPUs (AMD EPYC), summing to 42 s.", "BoltzTraP2, band interpolation and Boltzmann transport (10 atoms, 6 bands, 4,356 irreducible k-points): 95 s on 32 vCPUs (Intel Xeon).", "Together these used 2.4 vCPU-hours."]}}